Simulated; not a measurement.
{"formula": "Ho2Ru3Ge5", "space_group": "Ibam", "property": "optical response and colour of a metal", "method": {"name": "r²SCAN", "program": "our DFT code", "known_error": "In our tests on 21 metals, its reflectance near 633 nm missed the measured one by 4 percentage points in the median, but by 19 to 28 in copper, TiN and AuAl₂, and in an earlier test by 38 in VN."}, "notes": ["The spectrum is that of independent particles, without local fields or spin–orbit coupling. The free electrons' damping isn't calculated, but taken as 0.1 eV. The transitions between bands are smeared by 0.1 eV, and their lifetimes, which would smooth peaks and dips, are left out.", "A reflectance is a flat surface's at normal incidence, and the colour is that of its mirror reflection in daylight. They and ε are means over polarisations. The film is free-standing and has that mean ε, and the sunlight is AM1.5G. The sphere is far smaller than the wavelength, and a value for a range is a mean over photon energy.", "The 4f electrons of Ho are held in the core, so every transition from or to them is missing.", "The lowest plasmon is taken as the first energy at which ε₁ rises through zero with an ε₂ under 2, or under 5 if that zero is sharp. The strongest peak of energy loss can lie far higher. Over 8 eV ε₁ often grazes zero, so the plasmon can be many eV wide, and another zero could have counted. Its energy hasn't been tested against measurement.", "The remaining notes are on the crystal's structure and ground state.", "Ho is calculated as trivalent, with its 4f electrons held in the core, so their moment and levels are left out. Its PAW file is pslibrary's, regenerated with an added f projector that was set by agreement with VASP."], "caution": "The crystal's structure or ground state is in some doubt; see the notes after the results.", "structure": {"cell": {"a": 9.781, "b": 12.406, "c": 5.723}, "sites": [["Ho", "8j", 0.231, 0.3603, 0], ["Ru", "4a", 0, 0, 0.25], ["Ru", "8j", 0.0918, 0.6475, 0], ["Ge", "4b", 0.5, 0, 0.25], ["Ge", "8g", 0, 0.2072, 0.25], ["Ge", "8j", 0.1752, 0.0882, 0]], "relaxed_in": "r²SCAN", "starting_structure": "a calculated one from the Materials Project"}, "values": {"unscreened_plasma_energy_of_free_electrons_eV": 1.57, "least_unscreened_plasma_energy_over_polarisations_eV": 0.85, "polarisation_of_plasmon_and_onset": "along c", "lowest_plasmon_eV": 18.59, "interband_onset_eV": null, "reflectance_percent": {"450 nm": 44, "550 nm": 45, "633 nm": 43, "650 nm": 44}, "permittivity_at_633_nm": {"ε1": 11, "ε2": 15}, "interband_ε2": {"0.5 eV": 26, "0.75 eV": 32, "1 eV": 26, "1.25 eV": 18, "1.5 eV": 19, "2 eV": 15, "3 eV": 16, "5 eV": 12}, "colour_CIELAB": {"L*": 73, "a*": -2, "b*": 0, "C*": 2}, "sunlight_absorbed_by_an_opaque_piece_percent": 52, "daylight_through_a_10_nm_film_percent": 26, "width_of_hyperbolic_range_eV": 0.0, "absorption_of_a_small_sphere_in_water_um2_per_um3": {"400 to 700 nm": 10, "700 to 1350 nm": 4.9}, "mean_interband_ε2_from_800_to_2500_nm": 25}, "ground_state": {"method": "r²SCAN", "program": "our DFT code", "energy_above_hull_meV_per_atom": 0, "magnetic_order_without_4f_moments": "none"}, "notes_on_the_results": {"notes": ["The free electrons' plasma energy is 1.57 eV (1.6 along a, 0.8 along b and 2.1 along c). The plasmon is given for light polarised along c, where the crystal conducts best. That polarisation's ε₁ first rises through zero at 0.41 eV, but with an ε₂ of 37 that is too damped to count as a plasmon. The lowest zero that is sharp, or has little loss, is the plasmon at 18.59 eV.", "Up to 8 eV, the mean ε₂ of the transitions between bands has a local peak of 32 at 0.8 eV. For light polarised along c, the ε₂ of the transitions between bands is already over 1 at 0.3 eV, the lowest energy that is looked at, so no onset is given. A clear window, in which it stays under 1 just above the plasmon, is looked for only where the plasmon lies under 5 eV.", "At 633 nm, by axis, ε is 8.6 + 13i along a, 15 + 22i along b and 8.6 + 12i along c. Depending on the polarisation, it reflects 41% along a, 50% along b and 39% along c, a contrast of 11 points.", "The absorption of a small sphere of it in water has no strong, clear peak between 0.5 and 5 eV, but rises to 40 μm² per μm³ by 5 eV. The sphere's plasmon needs ε₁ near −3.5 and a small ε₂.", "From 4.64 eV to 5.98 eV, ε₁ is negative for one polarisation and positive for another, and that is the widest of several such stretches. But to count as hyperbolic it has to be larger in size than ε₂ in both, and no such range is 0.05 eV wide. Within that stretch it comes nearest at 5.10 eV, where ε is 1.4 + 11i along a, −1.5 + 11i along b and 0.13 + 12i along c.", "The remaining notes are on the crystal's structure and ground state.", "Learned potentials relaxed some other structures of this formula and put them higher, and DFT didn't calculate them, so one may still be lower."]}, "run_times": {"this_property": ["Our DFT code, r²SCAN single point with independent-particle optics (20 atoms, 192 k-points, 96-point k-mesh for the optics, 293 bands, k·p interpolation between the k-points): 1.7 min on 16 vCPUs (AMD EPYC)."]}}